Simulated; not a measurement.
{"formula": "CaZn2As2", "space_group": "P-3m1", "property": "Seebeck coefficient against doping and temperature", "of": {"carriers": "electrons"}, "method": {"name": "Boltzmann equation at a constant relaxation time, on HSE06's bands with spin–orbit coupling, as our own script fitted them to its levels and r²SCAN's", "program": "The DFT code and BoltzTraP2 26.3.1", "known_error": "In our tests on 16 doped crystals with gaps under 1 eV in r²SCAN, it missed 66 measured coefficients by 20 μV/K in the median, and nine in ten by under 70."}, "notes": ["BoltzTraP2 interpolated the bands from 628 k-points that symmetry leaves distinct, and misses further points near the edges by about 1 meV.", "Each mass is that of one parabolic band with as many electrons and the same conductivity or Seebeck coefficient.", "The values without an axis are for grains of all orientations side by side.", "While one sign of carrier conducts, the coefficient depends on how the relaxation time changes with energy, and not on its length. The second set of values has scattering in proportion to the density of states, which in doped crystals missed measurements by more, nearly always falling short, and sometimes had the wrong sign.", "The highest power factor is sought among the dopings of 10¹⁷ to 10²¹ per cm³ that give the coefficient the carriers' own sign, and leave the Fermi level within 0.5 eV of the gap.", "Doping only moves the Fermi level in the static crystal's bands, which is crude at 10²¹ per cm³. Phonon drag and polarons are left out, and whether the crystal can be so doped or so heated isn't calculated."], "caution": "Some of these results are doubtful; see the notes after them.", "values": {"net_doping_per_cm3": [1e+18, 1e+19, 1e+20, 1e+21], "seebeck_coefficient_microvolt_per_K": {"300 K": [-502, -308, -138, -34], "600 K": [-602, -405, -215, -67], "900 K": [-654, -457, -263, -97]}, "seebeck_coefficient_with_scattering_by_density_of_states_microvolt_per_K": {"300 K": [-401, -220, -93, -14], "600 K": [-531, -336, -161, -31], "900 K": [-588, -396, -207, -52]}, "seebeck_coefficient_by_axis_microvolt_per_K": {"a": {"300 K": [-501, -308, -139, -34], "600 K": [-602, -405, -216, -67], "900 K": [-655, -458, -264, -98]}, "c": {"300 K": [-515, -318, -136, -31], "600 K": [-599, -401, -209, -56], "900 K": [-637, -447, -252, -77]}}, "conductivity_over_relaxation_time_1e18_per_ohm_m_s": {"300 K": [0.11, 1.1, 11, 91], "600 K": [0.1, 1.0, 10, 88], "900 K": [0.099, 0.99, 9.7, 84]}, "conductivity_over_relaxation_time_by_axis_1e18_per_ohm_m_s": {"a": {"300 K": [0.16, 1.6, 15, 130], "600 K": [0.15, 1.5, 14, 120], "900 K": [0.14, 1.4, 14, 120]}, "c": {"300 K": [0.021, 0.21, 2.1, 16], "600 K": [0.02, 0.2, 1.9, 15], "900 K": [0.018, 0.18, 1.8, 14]}}, "undoped_seebeck_coefficient_microvolt_per_K": {"600 K": -252, "900 K": -215}, "undoped_seebeck_coefficient_with_scattering_by_density_of_states_microvolt_per_K": {"600 K": 478, "900 K": 266}, "undoped_seebeck_coefficient_by_axis_microvolt_per_K": {"a": {"600 K": -393, "900 K": -330}, "c": {"600 K": 566, "900 K": 430}}, "undoped_conductivity_over_relaxation_time_1e18_per_ohm_m_s": {"600 K": 6.5e-05, "900 K": 0.0062}, "undoped_conductivity_over_relaxation_time_by_axis_1e18_per_ohm_m_s": {"a": {"600 K": 8.4e-05, "900 K": 0.0079}, "c": {"600 K": 2.9e-05, "900 K": 0.0028}}, "undoped_carriers_of_each_sign_per_cm3": {"600 K": 370000000000000.0, "900 K": 3.8e+16}, "fermi_level_above_the_conduction_band_bottom_eV": {"300 K": [-0.07, -0.01, 0.07, 0.3], "600 K": [-0.22, -0.1, 0.04, 0.29], "900 K": [-0.38, -0.21, -0.01, 0.28]}, "conductivity_mass_in_electron_masses": {"300 K": [0.25, 0.25, 0.26, 0.31], "600 K": [0.27, 0.27, 0.27, 0.32], "900 K": [0.29, 0.29, 0.29, 0.34]}, "seebeck_mass_in_electron_masses": {"300 K": [1.1, 1.1, 1.2, 1.1], "600 K": [1.2, 1.2, 1.2, 1.1], "900 K": [1.2, 1.2, 1.2, 1.2]}, "highest_power_factor_over_relaxation_time_1e10_W_per_m_K2_s": {"300 K": 21, "600 K": 55, "900 K": 90}, "doping_at_that_power_factor_per_cm3": {"300 K": 1e+20, "600 K": 3e+20, "900 K": 4e+20}, "seebeck_coefficient_at_that_power_factor_microvolt_per_K": {"300 K": -120, "600 K": -142, "900 K": -154}, "gap_of_these_bands_eV": 1.18}, "structure": {"cell": {"a": 4.146, "c": 6.99}, "sites": [["Ca", "1a", 0, 0, 0], ["Zn", "2d", "1/3", "2/3", 0.3691], ["As", "2d", "1/3", "2/3", 0.7404]], "relaxed_in": "r²SCAN", "starting_structure": "a measured one from the Crystallography Open Database"}, "ground_state": {"method": "r²SCAN", "program": "dft", "energy_above_hull_meV_per_atom": 0, "magnetic_order": "none"}, "notes_on_the_results": {"notes": ["The bands are r²SCAN's, corrected by a fit to HSE06's own levels at 48 k-points. Near the edges the fit misses a point that is left out of it by about 2 meV, on average.", "The bands have a gap of 1.18 eV, against a gap of 0.78 eV in r²SCAN with spin–orbit coupling.", "Within 0.3 eV of their bottom, the conduction bands have minima at Γ (one valley) and at M (3 valleys, 0.02 eV higher). Valleys with a barrier of under 15 meV between them count as one.", "The undoped values hang on the gap, and the coefficient above all on the assumption that electrons and holes have the same relaxation time. At 600 and 900 K the two sets disagree even in its sign, so the bands alone don't settle it. At 600 and 900 K they hold only for a perfect crystal, since a real one's defects can outnumber so few carriers. At 600 K the coefficient can be tens of μV/K off, since the sums count no state over 18 kT from the Fermi level. At 300 K the gap is too wide for the sums to give them.", "The remaining notes are on the crystal's structure and ground state.", "At its size, the gap in r²SCAN is typically 20 to 40% too narrow, by our tests, and can be under half the real one."]}, "run_times": {"this_property": ["r²SCAN+SOC single point with band energies, 7 runs (5 atoms, 240 k-points): from 8 s (bands at 42 k-points) to 22 s (bands at 109 k-points) on 16 vCPUs (AMD EPYC), summing to 1.7 min.", "r²SCAN+SOC single point with band energies, 2 runs (5 atoms, 240 k-points): 15 s (bands at 12 k-points) and 15 s (bands at 13 k-points) on 4 vCPUs (AMD EPYC).", "Gaussian-process model of a hybrid's correction to the bands, 3 runs: 1 to 2 s each on 4 vCPUs (Intel Xeon), summing to 5 s.", "HSE06+SOC single point with band energies, 2 runs (5 atoms, 75 k-points, light settings): 50 s (bands at 20 k-points) and 52 s (bands at 16 k-points) on 16 vCPUs (AMD EPYC).", "BoltzTraP2, band interpolation and Boltzmann transport (5 atoms, 6 bands, 628 irreducible k-points): 33 s on 4 vCPUs (Intel Xeon).", "BoltzTraP2, band interpolation and search for valleys (5 atoms, 6 bands, 628 irreducible k-points): 31 s on 4 vCPUs (Intel Xeon).", "Together these used 61 vCPU-minutes."]}}